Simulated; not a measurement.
{"formula": "InGa3O6", "space_group": "Cm", "property": "point defect", "of": {"defect": "O vacancy", "site": ["O", "2a", 0.3065, 0, 0.4133]}, "method": {"name": "DD-RSH-CAM supercell at one k-point, with the atoms held where r²SCAN left them after a search in PBEsol, and corrected for its size", "program": "VASP 6.6.1, with our DFT code for the band gap and the permittivities, and pydefect 0.10.1 for the correction", "known_error": "Seven anion vacancies' levels were 0.2 eV from measured ones on average."}, "notes": ["Charges from +2 to 0 were calculated, in a supercell of 90 atoms whose images lie 9.5 Å apart. There, at one mean-value k-point, away from Γ, VASP relaxed ten defect structures with PBEsol, and then, with r²SCAN, the best at each charge that the defect held. A relaxation stops, often at its first step in the second functional, once it is predicted to gain under 4 meV more in the first or 8 meV in the second, and that gain is counted. One that runs out of steps may have up to 50 meV left. The size correction (after Kumagai and Oba) uses a static permittivity of 10.1 to 19.0 by axis. Of three sites it is on the one that is lowest at a charge of +2, by 0.74 and 1.85 eV in PBEsol. Its other charges were started only there, and on another site its levels may differ. Of the six sites that O has, only three were calculated.", "Only the nearest neighbours are listed, so longer bonds may be left out.", "In our tests on nine oxides of Zn, Cd or main-group metals, DD-RSH-CAM's gap was always wider than the measured one, by 0.7 eV on average. So this gap may be too wide, and levels may lie nearer one edge or both than is given.", "The remaining notes are on the crystal's structure and ground state.", "The gap of an oxide of Zn, Cd, In or tetravalent Sn in r²SCAN is often half the real one."], "caution": "Some of these results are doubtful; see the notes after them.", "values": {"host_band_gap_eV": 4.68, "stable_charges": [2, 0], "further_charges_may_be_stable": true, "transition_levels": [{"charges": "+2/0", "above_valence_band_eV": 4.0, "below_conduction_band_eV": 0.67}]}, "structure": {"cell": {"a": 11.506, "b": 3.174, "c": 6.763, "beta": 109.02}, "sites": [["In", "2a", 0, 0, 0], ["Ga", "2a", 0.2506, 0, 0.656], ["Ga", "2a", 0.4943, 0, 0.5226], ["Ga", "2a", 0.7876, 0, 0.2452], ["O", "2a", 0.3602, 0, 0.9164], ["O", "2a", 0.3065, 0, 0.4133], ["O", "2a", 0.6669, 0, 0.5822], ["O", "2a", 0.6329, 0, 0.074], ["O", "2a", 0.9572, 0, 0.291], ["O", "2a", 0.9924, 0, 0.6826]], "relaxed_in": "r²SCAN", "starting_structure": "a calculated one from the Alexandria database"}, "ground_state": {"method": "r²SCAN", "program": "our DFT code", "energy_above_hull_meV_per_atom": 96, "magnetic_order": "none"}, "notes_on_the_results": {"notes": ["The perfect crystal gains by a distortion that a defect or a carrier set off in another calculation, so it is probably unstable at 0 K, and these numbers are for the undistorted form.", "VASP then ran DD-RSH-CAM on two of the defect's structures and on the perfect cell, with the atoms held. Those are the states that were stable in r²SCAN or might become so, and the hybrid hasn't tested any other charge. The valence-band top is the perfect cell's highest level, moved by r²SCAN's step from its k-point to the true top, and the gap of 4.7 eV is DD-RSH-CAM's by our DFT code. DD-RSH-CAM's share of exact exchange falls from 100% at short range to 26% at long range, which is the inverse of the crystal's electronic permittivity, and is half way between at 0.3 Å.", "As the Fermi level rises through the gap, the defect's charge goes from +2 to 0. (+2/0) lies 4.00 eV above the valence-band top and 0.67 eV below the conduction-band bottom. It takes more than one electron at once (negative U), and there the charge +1 lies 0.60 eV higher by a hydrogen-like estimate. No negative state was found to be stable in the gap.", "Counting from the valence-band top, the study from r²SCAN's energies, in HSE06's gap of 3.3 eV, has (+2/0) at 2.99 eV. That puts (+2/0) 0.36 eV below HSE06's conduction-band bottom.", "At a charge of +2, one Ga atom nearby moves 1.4 Å away from the site, and then has 4 O at 1.83 to 1.96 Å, while 2 other Ga atoms move 0.8 to 0.9 Å away from the site. At a charge of 0, one O atom nearby moves 1.1 Å, to lie between two empty sites, and then has 2 Ga at 1.95 Å and 1 In at 2.19 Å, while one other O atom moves 0.7 Å away from the site.", "No run was made at a negative charge, since the search stops where PBEsol shows no level of the defect's own for more electrons, so such a state isn't ruled out.", "The remaining notes are on the crystal's structure and ground state.", "The crystal's relaxation moved far from the starting structure."]}, "run_times": {"this_property": ["Our DFT code, r²SCAN DFPT permittivity and Born charges with their ground state (10 atoms, 135 k-points, further k-points of its own for the field's response): 26 s on 16 vCPUs (AMD EPYC).", "Our DFT code, RPA@r²SCAN dielectric matrix at one q-point with its ground state (10 atoms, 9 k-points, 1,048 empty bands, 150 eV screening cutoff): 21 s on 16 vCPUs (AMD EPYC).", "Our DFT code, DD-RSH-CAM single point (10 atoms, 96 k-points): 23 min on 16 vCPUs (AMD EPYC).", "Our DFT code, DD-RSH-CAM's screened stand-in single point with band energies (10 atoms, 96 k-points, bands at 3 k-points): 26 min on 16 vCPUs (AMD EPYC).", "Our DFT code, r²SCAN single point (10 atoms, 96 k-points): 8 s on 4 vCPUs (AMD EPYC).", "Our DFT code, HSE06 single point with band energies (10 atoms, 96 k-points, bands at 3 k-points): 15 min on 16 vCPUs (AMD EPYC).", "Our DFT code, r²SCAN single point with band energies (10 atoms, 225 k-points, bands at 4 k-points): 11 s on 4 vCPUs (AMD EPYC).", "Our DFT code, r²SCAN DFPT Γ-point phonons, permittivity and Born charges with their ground state (10 atoms, 135 k-points, further k-points of its own for the field's response): 41 s on 16 vCPUs (AMD EPYC).", "pydefect, finite-size charge corrections, 8 runs: 2 to 4 s each on 4 vCPUs, summing to 26 s.", "Its runs, timed or not, include those on the perfect crystal, and the semilocal search for the defect's structures."]}}